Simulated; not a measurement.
{"formula": "KPt2S3", "space_group": "R-3m", "property": "orbital make-up of the electronic states", "method": {"name": "r²SCAN, with Löwdin's projections of the states", "program": "our DFT code", "known_error": "In our tests on 61 crystals, our DFT code and VASP agreed within 0.05 eV on a centre and 1 point on a share nine times in ten, but another choice of orbitals often changes a share by 10 to 60% of itself, and typically moves a centre by 0.1 eV, or by 0.3 for an early metal's d and 0.7 for a metal's p."}, "notes": ["Our DFT code projects the states on free atoms' orbitals, made orthogonal by Löwdin's method, and our own script averages over energy, so counts and shares are approximate.", "A shell's centre is the mean energy of the middle 80% of its filled states, over all its element's atoms, and its marks are the means around their 10% and 90% points. Its count includes its share of the bonds, so a formally empty shell has one too.", "Energies are from the valence-band top, and states are counted down to −12 eV, or −17 for K 3p and S 3p. A shell may have gaps between its marks, so its centre is a mean and needn't be a level. Weight in a distant band can pull a mark far out, and the centre too.", "The shares of the highest filled and the lowest empty state are means over any states that are degenerate with them. Those within 0.3 eV can differ, since a flatter band nearby can outweigh that state.", "The rest of the states lies in shells that aren't named, such as most elements' outer s, or in no orbital, as between the atoms. Most metals' empty p shells aren't projected on, so their neighbours' counts and shares take in part of that weight.", "These states are calculated without spin–orbit coupling, which would split Pt 5d.", "The remaining notes are on the crystal's structure and ground state.", "The gap in r²SCAN is typically 20 to 30% too narrow, by our tests."], "structure": {"cell": {"a": 7.087, "c": 19.208}, "sites": [["K", "6c", 0, 0, 0.194], ["Pt", "3a", 0, 0, 0], ["Pt", "9e", 0.5, 0, 0], ["S", "18h", 0.1704, 0.8296, 0.0613]], "relaxed_in": "r²SCAN", "starting_structure": "a measured one from the Crystallography Open Database"}, "values": {"filled_shells": {"K 3p": {"electrons_per_atom": 6.0, "centre_eV": -13.81, "lower_mark_eV": -13.9, "upper_mark_eV": -13.6}, "Pt 5d": {"electrons_per_atom": 8.6, "centre_eV": -2.72, "lower_mark_eV": -5.6, "upper_mark_eV": -0.6}, "S 3p": {"electrons_per_atom": 4.5, "centre_eV": -3.35, "lower_mark_eV": -6.0, "upper_mark_eV": -0.5}}, "shares_within_0.3_eV_of_the_valence_band_top_percent": {"S 3p": 53, "Pt 5d": 44, "the rest": 3}, "shares_within_0.3_eV_of_the_conduction_band_bottom_percent": {"S 3p": 54, "Pt 5d": 36, "the rest": 10}, "shares_of_the_highest_filled_state_percent": {"S 3p": 54, "Pt 5d": 44, "the rest": 2}, "shares_of_the_lowest_empty_state_percent": {"S 3p": 51, "Pt 5d": 38, "the rest": 11}}, "ground_state": {"method": "r²SCAN", "program": "our DFT code", "energy_above_hull_meV_per_atom": 0, "magnetic_order": "none"}, "notes_on_the_results": {"notes": ["The highest energy at which K 3p holds most of the states is −13.62 eV, with no empty range between that and the next filled states."]}, "run_times": {"this_property": ["Our DFT code, r²SCAN single point with density of states (12 atoms, 5×5×5 k-mesh, 10×10×10 k-mesh for the density of states): 17 s on 16 vCPUs (AMD EPYC)."]}}